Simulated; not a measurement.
{"formula": "RbSrAlF6", "space_group": "Imma", "property": "band gap", "method": {"name": "HSE06, without phonons or spin–orbit coupling, but for the values that name the coupling", "program": "dft"}, "notes": ["Coordinates of k are in the reciprocal axes of the conventional cell."], "values": {"band_gap_eV": 8.92, "gap_type": "direct", "valence_top_at": "Γ", "conduction_bottom_at": "Γ", "least_direct_gap_eV": 8.92, "band_gap_with_spin_orbit_eV": 8.91}, "structure": {"cell": {"a": 7.222, "b": 7.956, "c": 9.888}, "sites": [["Rb", "4e", 0, 0.25, 0.5932], ["Sr", "4a", 0, 0, 0], ["Al", "4c", 0.25, 0.25, 0.25], ["F", "4e", 0, 0.25, 0.2013], ["F", "4e", 0, 0.25, 0.8735], ["F", "16j", 0.2167, 0.0916, 0.3754]], "relaxed_in": "r²SCAN", "starting_structure": "a calculated one from the Alexandria database"}, "ground_state": {"method": "r²SCAN", "program": "dft", "energy_above_hull_meV_per_atom": 24, "band_gap_eV": 7.61, "magnetic_order": "none"}, "notes_on_the_results": {"notes": ["The valence bands are as high at the zone-boundary point k = (0, 0, 1), to within 0.01 eV.", "The gap with spin–orbit coupling is HSE06's, less the 0.01 eV that the coupling takes from the gap in r²SCAN on this structure."], "on_the_method": {"known_error": "In our tests on 19 halides to which it gave over 6 eV, HSE06 was 2 eV narrower than the measured gap on average."}}, "run_times": {"this_property": ["HSE06 single point with band energies (18 atoms, 3×3×3 k-mesh, bands at 5 k-points): 19 s on 16 vCPUs (Intel Xeon).", "r²SCAN+SOC single point with band energies (18 atoms, 45 k-points, with a search for the band edges over many further k-points): 26 s on 16 vCPUs (Intel Xeon).", "Together these used 12 vCPU-minutes.", "Of these, the runs added for a study of the band edges with spin–orbit coupling (methods run: r²SCAN+SOC) used 6.9 vCPU-minutes.", "A calculation may also rest on runs that weren't added for it."]}}